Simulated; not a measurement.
{"step": "SiHBr3* → SiHBr2* + Br*", "face": "tetragonal MoSi₂(112)", "about": "Part of a network of reactions for the thermal atomic layer deposition of MoSi2 on itself. The slab was cut from the crystal at rev-vdW-DF2's lattice (a = 3.215, c = 7.867 Å), and is 8.3 Å thick, with its lowest 57% of atoms held and Si outermost. In rev-vdW-DF2 it had the lowest surface energy of 19 endings of 9 low-index faces that aren't polar, each in its smallest cell, at chemical potentials midway between those of the film's equilibria with its two neighbouring solids. In rev-vdW-DF2's tests of this slab with Cl, CO and an adatom, a finer k-mesh than the energies' moved an energy of adsorption by up to 0.02 eV (1.8%), a wider cell (where the site was the same) by 0.03 eV (2.3%), and more held layers by 0.09 eV (7.4%), where the percentages are of those energies' mean size. Its outer atoms shift off their symmetric places, in patterns that lie within 0.02 eV a cell of one another. The film is taken to be this form of the crystal, though it may grow in another, or be amorphous.", "method": "Plane-wave PAW DFT in our DFT code. rev-vdW-DF2 made the structures and vibrations, from starts that learned potentials proposed, and r²SCAN+rVV10, optB88-vdW and RPBE are single points on those structures. optB88-vdW is close kin to rev-vdW-DF2, so their agreement shows little, and RPBE has no dispersion, so it binds large fragments too weakly. A star marks what is adsorbed. Each fragment is alone in its cell on a clean face, where a film that grows is crowded and rough. Energies are electronic, with no zero-point energy unless they say so. The slab is Mo24Si60, with its lowest 48 atoms held, in a cell of 1.24 nm² by 25 Å, with a dipole correction. Its k-mesh is 2×2 shifted for structures and 3×3 for energies, which are extrapolated from a Gaussian smearing of 0.2 eV. Each energy had a search for lower electronic states. rev-vdW-DF2's also tested for a magnet, and the other methods have spin only where it found one. Wavenumbers are with the slab held still, so by the reduced mass the stretch of a bond to one of its atoms is too low, by up to about half where that atom is much the lighter. Reactants and products are each at their lowest found, and apart, from runs that aren't among those timed here. For a metal complex that any cycle doses, a whole silane, H2, O2, O3 and N2O, that is only among the forms in which it lands from the gas. Free molecules and solids were relaxed in rev-vdW-DF2 too, in cells and meshes of their own, and each method has one cutoff for them and the slab. Atoms count as bonded within 1.22 times the sum of their covalent radii plus 0.1 Å, and hollows of different stacking aren't told apart.", "search": "The learned potential PET-MAD began 18 scans and 40 guesses with the bonds half made, and refined the lowest, which it also tried at 24 other places. Another learned potential climbed from 32 copies of the lowest tops. DFT tried 4 of the lowest paths, and a lower one may exist. Moves between sites and conformers are taken to be faster than the step. One calculator jumped between all these structures, which is the likely cause of any warning on its trajectory's energy.", "known_errors": ["Against 15 barriers of small molecules on Ru, Rh, Ir and NiAl, derived from measurements (three are those of functionals that match molecular beams, one of them RPBE), the mean absolute error was 0.41 eV (46% of the mean size) in rev-vdW-DF2, 0.50 (55%) in r²SCAN+rVV10, 0.35 (39%) in optB88-vdW and 0.16 (18%) in RPBE. On average rev-vdW-DF2 put the 7 from the gas 0.56 eV (77%) too low, the 5 splittings on the surface 0.29 eV (31%) too low and the 3 recombinations 0.28 eV (22%) too high. In rev-vdW-DF2, 29 differences between them of over 0.2 eV (0.87 on average) were 58% off, and 86% had the right sign. So rev-vdW-DF2 missed our pass mark (0.2 eV and 25%, with differences under 50% off and 85% right in sign). RPBE met it. Trends between faces are barely tested. No measured case had a halogen, a precursor or a large ligand, or was on Mo or a silicide.", "A random 162 steps were searched again on PET-MAD alone, about three times as hard and from another seed. In rev-vdW-DF2 its top was over 0.1 eV lower (about 14% of a typical barrier) in 24, and that much higher in 11. Only 10 of the lower ones were converged saddles that lead to the products, and those were at most 0.5 eV lower.", "As a test of the program alone, VASP made r²SCAN+rVV10 single points on the same structures for 1099 steps of smaller fragments without spin. Its barriers differed from our DFT code's by a mean 0.004 eV (0.6% of their mean size), and by at most 0.03."], "outcome": "The top is a saddle that was converged on DFT's forces, with a negative curvature along its mode. DFT relaxations from its two sides gave the structures before and after it. Those could stop at 0.05 eV/Å, so either may be a shelf and no true minimum.", "top_above_the_reactants_eV": {"rev-vdW-DF2": 0.37, "r²SCAN+rVV10": 0.47, "optB88-vdW": 0.46, "RPBE": 0.57, "range": "0.20 eV, 43% of their mean size (0.10 eV without RPBE)"}, "top_above_the_free_molecule_eV": {"rev-vdW-DF2": -0.14, "r²SCAN+rVV10": -0.06, "optB88-vdW": -0.16, "RPBE": 0.81, "range": "0.97 eV, 332% of their mean size (0.10 eV without RPBE)", "signs": "differ, but only by RPBE's"}, "reaction_energy_eV": {"rev-vdW-DF2": -1.43, "r²SCAN+rVV10": -1.55, "optB88-vdW": -1.43, "RPBE": -1.38, "range": "0.17 eV, 12% of their mean size (0.12 eV without RPBE)", "signs": "agree"}, "rates": {"about": "By transition-state theory, at kT/h over the highest in free energy of the top and the two sides, with no tunnelling, diffusion or count of equivalent paths. Where two fragments meet, a constant is per site, and is to be multiplied by both coverages. The adsorbate's atoms vibrate harmonically on a rigid slab, with imaginary modes and those under 50 cm⁻¹ raised to that, which understates the entropy of what is loosely bound.", "°C": [200, 300, 400], "forward": {"rev-vdW-DF2_zero_point_change_to_the_top_eV": -0.06, "rev-vdW-DF2_prefactor_over_the_top_at_300_°C_per_s": "2.3e+12", "log10_rate_constant_per_s": {"rev-vdW-DF2": [9.0, 9.7, 10.1], "r²SCAN+rVV10": [8.0, 8.8, 9.3], "optB88-vdW": [8.1, 8.9, 9.4], "RPBE": [6.9, 7.9, 8.6], "range": [2.1, 1.8, 1.5], "range_without_RPBE": [1.0, 0.9, 0.8]}}, "backward": {"rev-vdW-DF2_zero_point_change_to_the_top_eV": -0.04, "rev-vdW-DF2_prefactor_over_the_top_at_300_°C_per_s": "2.1e+12", "log10_rate_constant_per_s": {"rev-vdW-DF2": [-6.4, -3.1, -0.8], "r²SCAN+rVV10": [-8.7, -5.0, -2.4], "optB88-vdW": [-7.3, -3.9, -1.5], "RPBE": [-8.0, -4.4, -1.9], "range": [2.3, 1.9, 1.6], "range_without_RPBE": [2.3, 1.9, 1.6]}}, "from_the_gas": {"about": "Of an ideal gas that is trapped at every collision, and then either leaves or takes this step, on 15 sites a nm².", "collisions_per_site_and_s_at_10_Pa": [4900.0, 4500.0, 4100.0], "log10_chance_per_collision": {"rev-vdW-DF2": [-3.0, -3.1, -3.2], "r²SCAN+rVV10": [-3.9, -3.8, -3.8], "optB88-vdW": [-2.8, -2.9, -3.0], "RPBE": [-13.0, -11.4, -10.2], "range": [10.2, 8.5, 7.2], "range_without_RPBE": [1.1, 0.9, 0.8]}}}, "in_rev-vdW-DF2": {"apart": {"SiHBr3*": "no bond to the slab", "Br*": "Br to 1 Si", "SiHBr2*": "Si to 1 Si"}, "along_the_path": {"before": {"eV_against_the_top_on_the_structures_mesh": -0.38, "parting_Si2–Br4_Å": 2.23, "bonded": "no bond to the slab"}, "top": {"eV_against_the_top_on_the_structures_mesh": 0.0, "parting_Si2–Br4_Å": 2.38, "bonded": "Br to 1 Si"}, "after": {"eV_against_the_top_on_the_structures_mesh": -1.73, "parting_Si2–Br4_Å": 4.53, "bonded": "Si to 1 Si; Br to 1 Si"}}, "at_the_top": {"bonds_to_the_slab_Å": {"Br4–Si(s)": [2.71]}, "own_bonds_Å": {"Br1–Si2": 2.27, "Si2–H3": 1.53, "Si2–Br4": 2.38, "Si2–Br5": 2.24}, "bader_charge_e": -0.23, "bader_charges_e": {"Br1": -0.6, "Si2": 2.11, "H3": -0.55, "Br4": -0.55, "Br5": -0.64}, "work_function_eV": {"clean": 4.58, "with_it": 4.78}, "largest_move_of_a_slab_atom_Å": 0.09, "wavenumbers_cm-1": "114i 14 25 28 53 63 98 105 136 203 331 406 628 675 1707", "structure_Å": "Br1 0.00 0.00 3.08; Si2 2.00 0.71 2.28; H3 2.81 1.19 1.07; Br4 3.24 -1.29 2.65; Br5 2.69 2.19 3.82; Si(s) 3.39 -1.64 -0.03"}}, "notes": ["SiHBr3* is taken as it lands from the gas, with no full bond from its Si to the slab. A form with one may be much lower, and may be the one in which it lands on another face.", "In RPBE the reactant lies above the free molecule at this structure, so that method's rates here mean little."], "run_times": ["a search for a fragment's poses with the learned potential PET-MAD (89 atoms): 687 s on 16 vCPUs (AMD EPYC).", "a search for a step's saddles with the learned potential PET-MAD (89 atoms): 871 s on 16 vCPUs (AMD EPYC).", "rev-vdW-DF2 search for a saddle and its ends in our DFT code, with the learned potential PET-MAD choosing the steps, 2 runs (89 atoms): 580 to 1,148 s each on 16 vCPUs (AMD EPYC).", "rev-vdW-DF2 relaxation of a slab in our DFT code (84 atoms): 23 s on 16 vCPUs (AMD EPYC).", "rev-vdW-DF2 single point on a slab in our DFT code, with a search for lower electronic states, 3 runs (84 to 89 atoms): 16 to 225 s each on 16 vCPUs (AMD EPYC).", "r²SCAN+rVV10 single point on a slab in our DFT code, with a search for lower electronic states, 2 runs (84 to 89 atoms): 92 to 129 s each on 16 vCPUs (AMD EPYC).", "optB88-vdW single point on a slab in our DFT code, with a search for lower electronic states, 2 runs (84 to 89 atoms): 29 to 55 s each on 16 vCPUs (AMD EPYC).", "RPBE single point on a slab in our DFT code, with a search for lower electronic states, 2 runs (84 to 89 atoms): 41 to 49 s each on 16 vCPUs (AMD EPYC).", "searches for saddles and their ends with a learned potential, and not DFT (89 atoms): 20 s on one shared H100.", "rev-vdW-DF2 force constants of an adsorbate by finite differences in our DFT code (89 atoms): 302 s on 16 vCPUs (AMD EPYC)."]}